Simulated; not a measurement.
{"formula": "Ba2AcSbO6", "space_group": "C2/m", "property": "Mössbauer parameters", "of": {"nucleus": "121Sb"}, "method": {"name": "r²SCAN", "program": "dft", "known_error": "In our tests its isomer shifts missed 16 measured ones by 0.5 mm/s on average, and its quadrupole couplings missed 83 measured ones of various elements, three of them Sb's, by 10% in the median."}, "notes": ["The parameters are for atoms at rest. Velocities are for the γ ray of 37.13 keV. The coupling is eQVzz, for the ground level's tabulated quadrupole moment Q of −543 mb (Stone, IAEA, INDC(NDS)-0833, 2021).", "The isomer shift is against InSb, from the density at the nucleus by a straight line that is fitted to the measured shifts of 16 sites. In our tests that line put InSb itself at +0.47 mm/s, and not at zero. How well it ranks similar crystals hasn't been tested.", "Spin–orbit coupling is left out, which can move the gradients at and beside Sb. In our tests it moved some heavy elements' by next to nothing, and Bi's in Bi₂Se₃ by over half.", "The remaining notes are on the crystal's structure and ground state.", "The gap in r²SCAN is typically 20 to 30% too narrow, by our tests.", "With spin–orbit coupling a gap in r²SCAN is usually too narrow, so it needn't be nearer the real one than the gap without."], "values": {"sites": {"Sb": {"isomer_shift_mm_per_s": 7.96, "quadrupole_coupling_mm_per_s": 0.19, "Vzz_1e21_V_per_m2": -0.43, "asymmetry": 0.47, "Vzz_axis": "along a"}}}, "structure": {"cell": {"a": 10.637, "b": 6.155, "c": 6.247, "beta": 124.91}, "sites": [["Ba", "4i", 0.2461, 0, 0.7381], ["Ac", "2a", 0, 0, 0], ["Sb", "2d", 0, 0.5, 0.5], ["O", "4i", 0.2772, 0, 0.2037], ["O", "8j", 0.0411, 0.2709, 0.3198]], "relaxed_in": "r²SCAN", "starting_structure": "a calculated one from the Open Quantum Materials Database"}, "ground_state": {"method": "r²SCAN", "program": "dft", "energy_above_hull_meV_per_atom": 0, "magnetic_order": "none"}, "notes_on_the_results": {"notes": ["By Löwdin's projections, Sb's valence shell holds 0.98 s and 1.80 p electrons, of which the p orbital along the axis of Vzz holds 0.60 electrons, and the two across it 0.60 each on average. These counts move charge from anions to cations, so they compare only between sites with like neighbours, and to about 0.03 electron. In our tests an imbalance of under 0.2 electron followed the gradient poorly. In a few test crystals an s electron was worth about −19 mm/s of shift, and a p electron +1.", "The remaining notes are on the crystal's structure and ground state.", "The crystal's relaxation began in space group P-1 with 10 atoms in the primitive cell, and ended within 0.03 Å of the higher symmetry of space group C2/m."]}, "run_times": {"this_property": ["r²SCAN single point with electric field gradients (10 atoms, 6×6×6 k-mesh): 21 s on 16 vCPUs (Intel Xeon).", "r²SCAN single point (10 atoms, 6×6×6 k-mesh): 20 s on 16 vCPUs (Intel Xeon).", "Together these used 11 vCPU-minutes."]}}